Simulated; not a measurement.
{"formula": "ZrTiSb", "space_group": "Pnma", "property": "magnetic ground state among collinear orders", "method": {"name": "r²SCAN", "program": "dft", "known_error": "On metals with no moment on V to Ni or in an f shell in our tests, it told rightly whether a magnet has a net moment or is an antiferromagnet in 4 of 7, gave moments to 7 of 18 that have no magnetic order, and made weak magnets' moments several times too large. Its competing phases and elements may have used any of our builds. Put on one zero, their energies agreed within 0.13 meV per atom in nine of ten, but about one magnetic run in fifty ended in another state."}, "notes": ["The moments are spins alone, and a site's is that within a sphere whose radius is about 0.4 of its atom's shortest bond.", "The values with spin–orbit coupling rest on a further run, with no atom moved and the spins started along c. All the others leave it out.", "r²SCAN can give a metal moments that are too large, or that the real one lacks, and can choose the wrong order."], "caution": "Some of these results are doubtful; see the notes after them.", "values": {"magnetic_order": "antiferromagnetic", "kind_of_order_is_decided_in_this_method": true, "net_moment_μB_per_formula_unit": 0.0, "site_moments_μB": {"Zr": [0.04, -0.04], "Ti": [0.67, -0.67]}, "with_spin_orbit": {"sizes_of_spin_moments_μB": {"Ti": 0.66}}, "without_it_on_the_same_k_points": {"sizes_of_spin_moments_μB": {"Ti": 0.66}}, "list_of_orders": [{"order": "the ground state's order (spins opposed in half of the Ti–Ti pairs at 2.86 Å, all at 4.95 Å and all at 6.56 Å)", "energy_meV_per_magnetic_atom": -13.4}, {"order": "spins opposed in half of the Ti–Ti pairs at 2.86 Å, all at 4.95 Å and none at 6.56 Å", "energy_meV_per_magnetic_atom": -8.4}, {"order": "spins opposed in half of the Ti–Ti pairs at 2.86 Å, none at 4.95 Å and none at 6.56 Å", "energy_meV_per_magnetic_atom": -7.8}, {"order": "spins opposed in half of the Ti–Ti pairs at 2.86 Å, half at 4.95 Å and half at 6.56 Å", "energy_meV_per_magnetic_atom": -7.7}, {"order": "parallel spins (0.4 μB on Ti)", "energy_meV_per_magnetic_atom": 0}, {"order": "spins opposed in all of the Ti–Ti pairs at 2.86 Å, half at 4.95 Å and half at 6.56 Å (0.3 μB on Ti)", "energy_meV_per_magnetic_atom": 8.0}]}, "structure": {"cell": {"a": 7.243, "b": 3.861, "c": 8.867}, "sites": [["Zr", "4c", 0.0559, 0.25, 0.1638], ["Ti", "4c", 0.1269, 0.25, 0.558], ["Sb", "4c", 0.2479, 0.25, 0.8588]], "relaxed_in": "r²SCAN", "starting_structure": "a calculated one from the Alexandria database"}, "ground_state": {"method": "r²SCAN", "program": "dft", "energy_above_hull_meV_per_atom": 0}, "notes_on_the_results": {"notes": ["By their coarse meshes of k-points, the list's energies can be several meV off.", "Spins are opposed in half of the Ti–Ti pairs at 2.86 Å and in all at 3.86 Å.", "This is the lowest state found from 13 collinear starts. The list's distances and energies, per Ti, are from rougher runs with fewer k-points, on the structure relaxed from parallel spins. With the two compared states relaxed and with the full k-points, this state lies 18.7 meV per Ti below parallel spins. The list leaves out further states, from −5.1 up.", "In its magnetic order, a distortion shifts atoms by up to 0.03 Å, which is averaged out in the structure that is given."]}}